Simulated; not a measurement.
{"property": "capture of carriers at a defect's level", "host": "anatase TiO₂", "formula": "TiO2", "space_group": "I4_1/amd", "defect": "Bi on a site of Ti", "symbol": "Bi_Ti", "level": "(+1/0)", "series": ["Capture at the levels of Bi_Ti in anatase TiO₂", "Capture at the (+1/0) level of Bi_Ti in anatase TiO₂, alone and with a neighbouring defect", "Capture at the (+1/0) level of defects on a site of Ti in anatase TiO₂", "Capture at the (+1/0) level of Bi on a cation's site, in several hosts"], "method": "Every value is calculated by DFT, and not measured, in our plane-wave PAW DFT code. Each is under its method's name: the screened hybrid HSE06; DD-r²SCAN, which is r²SCAN with a share of 1/ε∞ = 0.166 of unscreened exact exchange; the middle-range hybrid HISS; or plain r²SCAN, whose gap is too narrow. The cell has 162 sites, on r²SCAN's lattice, with one mean-value k-point and smooth cutoffs centred on 510 eV (HSE06 and HISS) and 540 eV (DD-r²SCAN and r²SCAN). Each charge's start came from a search of many sites, shapes and spins in r²SCAN and HSE06. HSE06 relaxed those starts. To find two states that a downhill path joins, one charge's structure is then given the other charge and relaxed. Each method relaxed both states at those spins, and followed each along the line through the minima, with closed shells kept unpolarised. Lower electronic states were searched for at both minima's structures, and not at the other points. The points take a looser SCF tolerance than the default, which moved a test's energy by under 0.2 meV. Where the carrier leaves its orbital on the defect, the difference of the two curves is extended as a straight line. Levels have Kumagai and Oba's correction (Phys. Rev. B 89, 195205), and count from that method's own band edges. The ions beyond the cell are added, as a second vibration that a point charge displaces, to the relaxation energies, Huang–Rhys factors, light, barriers and cross-sections. Cross-sections follow Alkauskas, Yan and Van de Walle (Phys. Rev. B 90, 075202), on each method's anharmonic curves. All take HSE06's electron–phonon coupling with the bands within 26 meV of the edge, uncorrected for the cell's charge, and a point charge's Sommerfeld factor at HSE06's harmonic mean mass. That analysis is by our own code. There is no spin–orbit coupling, dispersion term, vibrational entropy or narrowing of the gap by vibrations.", "lab_check": {"result": "This kind missed most of the marks that were set before it was compared with measurements. Only its levels passed. The figures are HSE06's, mostly for Si, Ge and GaN, and no gate oxide or silicon nitride was checked.", "levels": "Passed in HSE06 and DD-r²SCAN, and missed in the other two. 55 of 57 were found, and missed by 0.13 eV on average (10% of the gap), and by up to 0.67. DD-r²SCAN's missed by 0.13, HISS's by 0.18 and r²SCAN's by 0.28. Differences within a host missed by 0.14 eV, which is 90% of their mean size, though those over 0.2 eV had the right sign in 93% of pairs. The only three in oxides (Ga₂O₃ and ZnO) were all about 0.4 eV too shallow (34 to 71% of their depth). HSE06's gaps of GaN and AlN are 8% too narrow, and the other hybrids' 5 to 16% too wide. Oxides' gaps may be further off.", "relaxation_energies": "Missed. 20 were too large by 0.17 eV on average (53% of the measured mean), as an offset and not a factor, and the other hybrids' were larger still. In GaN about 0.07 eV of that comes from how the measured ones are defined. Changes within a host were good to 28%, and those over 0.1 eV had the right sign in 96% of pairs. Ten phonon energies were 37% too low, largely as they leave out the ions beyond the cell.", "light": "Missed. All 16 energies were too low, by 0.45 eV on average (17%; DD-r²SCAN's missed by 12% and HISS's by 11%) and by up to 1.3 in ZnO, though changes over 0.2 eV within a host all had the right sign. Ten widths in GaN were within 11% on average, but their order was unreliable.", "cross_sections": "Missed badly. 30 of 44 got a value. The 16 that release under three times their relaxation energy were off by a median factor of 10, and by up to 10⁵. The other 14 were off by a median factor of about 6,000, and by up to 10¹⁰ or more, nearly all too low, as were all 7 at attractive centres.", "barriers": "Missed. The cross-sections' own had a value for only 11, which missed by 0.02 eV on average, or as much as their size. Of the 16 classical barriers on the curves, 8 were under 0.1 eV, and the rest were 0.12 to 2.3 eV. So a high barrier or a small cross-section here doesn't show that the real capture is slow."}, "known_error": "A random sample, of 69 levels of 25 defects, was repeated in HSE06 in a cell about twice as large, at one k-point. In gaps over 2 eV the levels moved by 0.3% of the gap on average, the relaxation energies by 1.5% of their mean and the barriers by 5% of theirs. In narrower gaps those were 1.3%, 7% and 27%, the last mostly in a few cases. Cross-sections typically moved under twofold, but at worst by over 10⁵ (in Ge). By the later, fuller set of those repeats, about one in nine distances between the minima, and one in seven Huang–Rhys factors, moved by 10% or more. Searching 26 crossings in all coordinates changed their barriers by about 20% of their mean, and lowered 5 by over 0.1 eV. In a small cell, VASP's HSE06 repeated 172 sums of the two relaxation energies to 0.3% of their mean in the wider gaps, and to 0.5% in the narrower. In one more it ended in another electronic state, and was 55% higher. A barrier that rests on an extended curve is rough. Searching 47 defects again, with three times the random moves, found a state that was over 0.1 eV lower at 5 of their 154 stable charges (3%), all in oxides.", "definitions": "Q is the mass-weighted distance along the straight line from the higher charge's minimum (x = 0) to the lower's (x = 1). A charge's relaxation energy is its energy at the other's structure above its own minimum. Its phonon energy is from the cell's curvature along Q about that minimum, and its Huang–Rhys factor counts the phonons in its relaxation. A barrier on the curves is the least classical energy at which the two states meet, with the carrier at its band's edge. Tunnelling or a crossing off the line can make a real activation energy far lower, and a repulsive centre's field adds to it. Marcus's is (released − λ)²/4λ, for the mean relaxation energy λ, where the two are within twofold. A capture is inverted if it releases more than the final charge's relaxation energy. Light's energies are vertical ones, between the level and that band's edge. They're given where they lie in the gap and both charges keep the carrier on the defect, and don't show that it glows. A width is at half height, for a Gaussian. It takes one vibration along the line for all those in the cell, and so is narrower than they would give wherever soft and stiff ones both take part. A cross-section is for direct capture by many phonons alone, into one final structure, and is the coefficient over √(3kT/m), with the density-of-states mass. It leaves out capture through excited or hydrogen-like states, other vibrations, Auger capture and light, so a real one can be far larger. The carrier is taken to be in its band, though many oxides trap holes by themselves. A host's atom between the sites, with an empty site beside it, has sometimes just swung aside by about 1 Å, with its bonds whole. A small v is a vacancy.", "notes_with_values_in_HSE06_unless_they_name_another_method": ["In this host HSE06 traps a hole with no defect, about 0.51 eV from its band's edge. So a defect binds one only by as much as its level is deeper than that.", "Some of these results are doubtful; see the notes after them."], "band_gap_eV": {"HSE06": 3.68, "DD-r²SCAN": 3.97, "HISS": 4.47, "r²SCAN": 2.52}, "level_above_valence_band_eV": {"HSE06": 2.93, "DD-r²SCAN": 3.09, "HISS": 3.62, "r²SCAN": 2.12}, "distance_between_the_minima_u½Å": {"HSE06": 1.47, "DD-r²SCAN": 1.45, "HISS": 1.48, "r²SCAN": 1.37}, "longest_move_of_an_atom_Å": {"HSE06": 0.12, "DD-r²SCAN": 0.12, "HISS": 0.13, "r²SCAN": 0.11}, "part_of_each_relaxation_energy_from_ions_beyond_the_cell_eV": 0.24, "states": [{"charge": 1, "net_spin_μB": 0, "structure_in_HSE06": "One Bi lies on a 6-fold site of Ti, with 6 O at 2.04 to 2.06 Å.", "relaxation_energy_eV": {"HSE06": 1.04, "DD-r²SCAN": 1.04, "HISS": 1.18, "r²SCAN": 0.88}, "phonon_energy_meV": {"HSE06": 59, "DD-r²SCAN": 59, "HISS": 63, "r²SCAN": 56}, "Huang_Rhys_factor": {"HSE06": 16.0, "DD-r²SCAN": 16.0, "HISS": 17.0, "r²SCAN": 14.0}}, {"charge": 0, "net_spin_μB": 1, "structure_in_HSE06": "One Bi lies on a 6-fold site of Ti, with 6 O at 2.11 to 2.18 Å.", "relaxation_energy_eV": {"HSE06": 0.99, "DD-r²SCAN": 0.97, "HISS": 1.1, "r²SCAN": 0.79}, "phonon_energy_meV": {"HSE06": 54, "DD-r²SCAN": 54, "HISS": 57, "r²SCAN": 51}, "Huang_Rhys_factor": {"HSE06": 16.0, "DD-r²SCAN": 16.0, "HISS": 17.0, "r²SCAN": 13.0}}], "electron_capture": {"reaction": "Bi_Ti(+1) + e⁻ → Bi_Ti(0)", "centre": "attractive", "energy_released_eV": {"HSE06": 0.75, "DD-r²SCAN": 0.88, "HISS": 0.85, "r²SCAN": 0.4}, "barrier_on_the_curves_eV": {"HSE06": 0.02, "DD-r²SCAN": 0.0, "HISS": 0.02, "r²SCAN": 0.06}, "Marcus's_barrier_eV": {"HSE06": 0.02, "DD-r²SCAN": 0.0, "HISS": 0.02, "r²SCAN": 0.06}, "absorbed_light_that_frees_the_carrier_eV": {"HSE06": 1.79, "DD-r²SCAN": 1.92, "HISS": 2.03, "r²SCAN": 1.28}, "doubts_on_the_cross_section": "The coupling along the line is very weak, as it is where symmetry forbids it, so other vibrations, or a band just past the edge, may carry the capture. An attractive centre often captures much faster through its hydrogen-like states.", "direct_multiphonon_cross_section_at_300_K_cm²": {"HSE06": 9.8e-20, "DD-r²SCAN": 1.5e-19, "HISS": 9.5e-20, "r²SCAN": 2.3e-20}, "its_range_among_the_hybrids_in_decades": 0.2, "in_HSE06": {"coupling_eV_per_u½Å": 0.0001, "coupling_taken_at": "Bi_Ti(0)", "Sommerfeld_factor_at_300_K": 2.9, "coefficient_at_300_K_cm³_per_s": 1.2e-12, "cross_section_cm²": {"150 K": 1.9e-19, "450 K": 6.5e-20}, "its_activation_energy_near_300_K_eV": -0.03}}, "hole_capture": {"reaction": "Bi_Ti(0) + h⁺ → Bi_Ti(+1)", "centre": "neutral", "energy_released_eV": {"HSE06": 2.93, "DD-r²SCAN": 3.09, "HISS": 3.62, "r²SCAN": 2.12}, "Marcus's_barrier_eV": {"HSE06": 0.9, "DD-r²SCAN": 1.07, "HISS": 1.35, "r²SCAN": 0.5}, "emitted_light_eV": {"HSE06": 1.89, "DD-r²SCAN": 2.05, "HISS": 2.44, "r²SCAN": 1.24}, "its_width_at_0_K_eV": {"HSE06": 0.6, "DD-r²SCAN": 0.61, "HISS": 0.65, "r²SCAN": 0.56}, "doubts_on_the_cross_section": "The coupling along the line is very weak, as it is where symmetry forbids it, so other vibrations, or a band just past the edge, may carry the capture.", "direct_multiphonon_cross_section_at_300_K_cm²": {"HSE06": "under 1e-24", "DD-r²SCAN": "under 1e-24", "HISS": "under 1e-24", "r²SCAN": 1.8e-23}, "in_HSE06": {"coupling_eV_per_u½Å": 0.0001, "coupling_taken_at": "Bi_Ti(+1)", "Sommerfeld_factor_at_300_K": 1.0}}, "agreement_between_methods": {"the_level_lies": {"in the gap's upper half": "HSE06, DD-r²SCAN, HISS and r²SCAN"}, "the_lower_barrier_on_the_curves_is": {"the electron's": "HSE06, DD-r²SCAN, HISS and r²SCAN"}, "the_electron's_capture_is": {"not inverted": "HSE06, DD-r²SCAN, HISS and r²SCAN"}, "the_hole's_capture_is": {"inverted": "HSE06, DD-r²SCAN, HISS and r²SCAN"}, "range_of_λ_among_the_hybrids_as_percent_of_its_mean": 13}, "atoms_in_HSE06": {"orbital_that_takes_the_carrier": "By Löwdin's projections at x = 0.5 and one k-point, which can make like atoms differ, it has 28% on Bi1 (mostly s), 8% on O5 (mostly p), 8% on O6 (mostly p), 5% on O4 (mostly p), 5% on O3 (mostly p) and 5% on O2 (mostly p), and 2% on the half of the atoms that is furthest from the defect.", "bonds_and_near_distances_that_change_most_Å_from_+1_to_0": ["O5–Bi1 2.058 → 2.181", "O6–Bi1 2.059 → 2.181", "O4–Bi1 2.046 → 2.116", "O3–Bi1 2.046 → 2.116", "O2–Bi1 2.044 → 2.113", "O1–Bi1 2.044 → 2.113"], "columns": "atom | place at x = 0, in Å from the defect's middle | move to x = 1, in Å | moments at x = 0 and 1, in μB | Bader charges likewise", "nearest_atoms": ["Bi1 | 0.00 0.00 0.00 | 0.00 0.00 0.00 | 0.00 0.22 | 2.78 2.42", "O1 | 1.99 0.00 0.49 | 0.05 0.00 0.06 | 0.00 0.08 | -1.21 -1.21", "O2 | 0.00 -1.99 -0.49 | 0.00 -0.05 -0.06 | 0.00 0.08 | -1.21 -1.21", "O3 | 0.00 1.99 -0.49 | 0.01 0.06 -0.06 | 0.00 0.08 | -1.21 -1.21", "O4 | -1.99 0.00 0.49 | -0.06 0.00 0.06 | 0.00 0.08 | -1.21 -1.21"]}, "curves_in_HSE06": {"columns": "x | Q in u½Å | the cell's energy in eV above its own minimum, of Bi_Ti(+1) | of Bi_Ti(0). Brackets mark a point that the curve leaves out, as one charge's electrons are changing their state there or before it, and a dash one that wasn't obtained.", "points": ["-1.58 | -2.32 | 2.620 | –", "-1.19 | -1.75 | 1.417 | –", "-0.80 | -1.18 | 0.616 | –", "-0.41 | -0.60 | 0.152 | (1.039)", "0.00 | 0.00 | 0.000 | 0.744", "0.25 | 0.37 | 0.053 | 0.421", "0.50 | 0.73 | 0.209 | 0.187", "0.75 | 1.10 | 0.459 | 0.047", "1.43 | 2.10 | 1.561 | 0.136", "1.91 | 2.81 | 2.636 | 0.590", "2.42 | 3.55 | 3.961 | 1.385", "2.97 | 4.36 | (5.491) | 2.575"]}, "host_crystal": {"primitive_cell_Å": ["-3.7775 0.0000 0.0000", "0.0000 -3.7775 0.0000", "1.8888 1.8888 4.7904"], "supercell_matrix": [[2, -1, 2], [1, -2, -2], [4, 1, 1]], "nearest_image_Å": 12.8, "means_over_directions_in_r²SCAN": {"optical_permittivity": 6.02, "static_permittivity": 47.8, "mean_longitudinal_optical_phonon_meV": 100}, "masses_of_one_band_and_valley_in_HSE06": {"electron": {"density_of_states": 0.86, "harmonic_mean": 0.61}, "hole": {"density_of_states": 1.5, "harmonic_mean": 1.4}}}, "notes_on_the_results": {"notes_with_values_in_HSE06_unless_they_name_another_method": ["Bi_Ti(0) is never the lowest charge (a negative U), by at least 0.29 eV: +1 and -1 are equal at 2.63 eV from the valence band's edge.", "In r²SCAN the curves leave out one or more points at or between the minima, from where the energy or slope breaks from their trend, so barriers beyond that are less sure."]}, "run_times": ["HSE06 relaxation and search for lower electronic states in our DFT code, 3 runs (162 atoms): 27 to 31 s each on one H100.", "HSE06 in our DFT code: both charges' relaxations, the points of both curves, and the searches for lower electronic states (162 atoms): 217 s on one H100.", "HSE06 relaxation of the perfect supercell, and band edges in the primitive cell, in our DFT code (162 atoms): 15 s on one H100.", "HSE06 electron–phonon couplings with the band edges in our DFT code (162 atoms): 159 s on one H100.", "DD-r²SCAN in our DFT code: both charges' relaxations, the points of both curves, and the searches for lower electronic states (162 atoms): 238 s on one H100.", "DD-r²SCAN relaxation of the perfect supercell, and band edges in the primitive cell, in our DFT code (162 atoms): 18 s on one H100.", "HISS in our DFT code: both charges' relaxations, the points of both curves, and the searches for lower electronic states (162 atoms): 217 s on one H100.", "HISS relaxation of the perfect supercell, and band edges in the primitive cell, in our DFT code (162 atoms): 43 s on one H100.", "r²SCAN in our DFT code: both charges' relaxations, the points of both curves, and the searches for lower electronic states (162 atoms): 1,032 s on 32 vCPUs (AMD EPYC 9755).", "r²SCAN relaxation of the perfect supercell, and band edges in the primitive cell, in our DFT code (162 atoms): 27 s on 32 vCPUs (AMD EPYC 9755)."]}